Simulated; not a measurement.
{"material": "amorphous Si₀.₈Al₀.₂O₁.₆₃N₀.₁₈ on 4H-SiC", "family": "amorphous insulators on GaN and silicon carbide", "design": {"channel": "4H-SiC", "host": "Si", "guest": "Al", "share": 0.2, "nitrogen": 0.1}, "what": "one periodic stack of amorphous Si₀.₈Al₀.₂O₁.₆₃N₀.₁₈ and 4H-SiC(0001), with two interfaces", "formula": "Al8C120H24N8O76Si152", "method": "Quenched from the melt with the learned potential PET-MAD, and partly relaxed in r²SCAN with the channel's inner planes held. The barriers use this stack's line-up, HSE06 edges for the channel, and dielectric-dependent PBE0 edges for the vibrating glass. The channel is two mirrored halves, whose backs are capped with hydrogen and face each other across a gap.", "check_against_measurements": {"summary": "Barriers for holes were compared with 18 photoemission values from three groups, mostly of simple oxides on GaN. A change of insulator within one group's values was 0.63 eV off, against 1.03 eV for predicting no change, but among the metal oxides alone it was hardly better than predicting no change. Barriers for electrons failed the same check (1.6 eV off, no better than no change), and oxynitrides, the interface's own dipole and the other properties are unchecked.", "properties": {"barrier for holes": {"bar": "missed, with an error in a change of 0.63 eV, where 0.5 was allowed and predicting no change gives 1.03", "least_change_taken_as_resolved": "0.65 eV"}}, "failed": {"barrier for electrons": "an error in a change of 1.63 eV, against a bar of 0.50 and 1.60 for predicting no change"}}, "known_limit": "Against 12 measured cases on GaN and SiC, ten of this method's conduction edges were within about 0.8 eV, as often high as low. MgO's was about 3 eV too low, and that of an oxide of Al and Ti 1.5 eV too high. So a change in the barrier for electrons between insulators was no better than predicting none.", "caveats": ["By our own rule, a cell is partly crystallised if its cations' strongest Bragg peak is over half a perfect crystal's. Glassy ones have 0.15 to 0.4 of it, and some lie between.", "The hybrid's gaps of these glasses can miss those of real films by about 2 eV either way. Silica's is 9.9 eV against a measured 8.9 (Afanas'ev and Stesmans, 2000), and MgO's barriers on GaN are 2.3 eV for holes and 0.1 for electrons, against a measured 1.2 and 2.8 (Supardan and colleagues, 2019)."], "against_photoemission": "This very pair wasn't compared. In the check's SiO₂ on 4H-SiC, the insulator's conduction edge over the channel's valence edge is 0.13 eV above one group's measured value, and the barrier for holes is 0.88 eV above one group's measured value. Nitrogen moves the valence edge, and this design may miss by another amount.", "quench_ps": 13.8, "partly_crystallised": false, "strongest_bragg_peak_of_the_cations": 0.221, "barriers_ev": {"electrons": 2.508, "holes": 2.585}, "r2scan_gap_at_one_k_point_ev": 1.945, "largest_force_left_ev_angstrom": 0.091, "structure_from_learned_potential": {"lattice_angstrom": [[9.228, 5.328, 0.0], [-9.228, 5.328, 0.0], [0.0, 0.0, 44.998]], "sites_fractional": [["Si", 0.9996, 0.4973, 0.6091], ["Si", 0.1641, 0.8355, 0.6075], ["Si", 0.0009, 0.0017, 0.6088], ["Si", 0.165, 0.3358, 0.6087], ["Si", 0.3295, 0.6703, 0.6103], ["Si", 0.3449, 0.1761, 0.6105], ["Si", 0.4938, 0.507, 0.6099], ["Si", 0.6723, 0.841, 0.6096], ["Si", 0.4946, 0.9964, 0.6087], ["Si", 0.6711, 0.3367, 0.6061], ["Si", 0.8313, 0.6633, 0.6109], ["Si", 0.8353, 0.1683, 0.6081], ["C", 0.1644, 0.6673, 0.595], ["C", 0.3331, 0.0045, 0.5948], ["C", 0.172, 0.1696, 0.597], ["C", 0.3292, 0.5038, 0.5952], ["C", 0.5005, 0.8324, 0.5958], ["C", 0.5034, 0.3425, 0.5951], ["C", 0.6664, 0.6694, 0.597], ["C", 0.8359, 0.0028, 0.5939], ["C", 0.6644, 0.1635, 0.5951], ["C", 0.8374, 0.5031, 0.5946], ["C", 0.9962, 0.8326, 0.5958], ["C", 0.9994, 0.3338, 0.5937], ["Si", 0.1662, 0.6661, 0.5531], ["Si", 0.3334, 0.0014, 0.553], ["Si", 0.1679, 0.1671, 0.5537], ["Si", 0.3324, 0.501, 0.5532], ["Si", 0.5001, 0.8328, 0.5534], ["Si", 0.5001, 0.3352, 0.5531], ["Si", 0.6666, 0.667, 0.5538], ["Si", 0.8336, 0.0004, 0.5526], ["Si", 0.666, 0.1653, 0.5529], ["Si", 0.8347, 0.5012, 0.5528], ["Si", 0.9987, 0.8328, 0.5533], ["Si", 0.9999, 0.3334, 0.5525], ["C", 0.1667, 0.5, 0.5392], ["C", 0.3333, 0.8333, 0.5392], ["C", 0.1667, 1.0, 0.5392], ["C", 0.3333, 0.3333, 0.5392], ["C", 0.5, 0.6667, 0.5392], ["C", 0.5, 0.1667, 0.5392], ["C", 0.6667, 0.5, 0.5392], ["C", 0.8333, 0.8333, 0.5392], ["C", 0.6667, 1.0, 0.5392], ["C", 0.8333, 0.3333, 0.5392], ["C", 0.0, 0.6667, 0.5392], ["C", 0.0, 0.1667, 0.5392], ["Si", 0.1667, 0.5, 0.4971], ["Si", 0.3333, 0.8333, 0.4971], ["Si", 0.1667, 1.0, 0.4971], ["Si", 0.3333, 0.3333, 0.4971], ["Si", 0.5, 0.6667, 0.4971], ["Si", 0.5, 0.1667, 0.4971], ["Si", 0.6667, 0.5, 0.4971], ["Si", 0.8333, 0.8333, 0.4971], ["Si", 0.6667, 1.0, 0.4971], ["Si", 0.8333, 0.3333, 0.4971], ["Si", 0.0, 0.6667, 0.4971], ["Si", 0.0, 0.1667, 0.4971], ["C", 0.1667, 0.6667, 0.4831], ["C", 0.3333, 0.0, 0.4831], ["C", 0.1667, 0.1667, 0.4831], ["C", 0.3333, 0.5, 0.4831], ["C", 0.5, 0.8333, 0.4831], ["C", 0.5, 0.3333, 0.4831], ["C", 0.6667, 0.6667, 0.4831], ["C", 0.8333, 0.0, 0.4831], ["C", 0.6667, 0.1667, 0.4831], ["C", 0.8333, 0.5, 0.4831], ["C", 0.0, 0.8333, 0.4831], ["C", 0.0, 0.3333, 0.4831], ["Si", 0.1667, 0.6667, 0.4411], ["Si", 0.3333, 0.0, 0.4411], ["Si", 0.1667, 0.1667, 0.4411], ["Si", 0.3333, 0.5, 0.4411], ["Si", 0.5, 0.8333, 0.4411], ["Si", 0.5, 0.3333, 0.4411], ["Si", 0.6667, 0.6667, 0.4411], ["Si", 0.8333, 0.0, 0.4411], ["Si", 0.6667, 0.1667, 0.4411], ["Si", 0.8333, 0.5, 0.4411], ["Si", 0.0, 0.8333, 0.4411], ["Si", 0.0, 0.3333, 0.4411], ["C", 1.0, 0.5, 0.4273], ["C", 0.1667, 0.8333, 0.4273], ["C", 0.0, 0.0, 0.4273], ["C", 0.1667, 0.3333, 0.4273], ["C", 0.3333, 0.6667, 0.4273], ["C", 0.3333, 0.1667, 0.4273], ["C", 0.5, 0.5, 0.4273], ["C", 0.6667, 0.8333, 0.4273], ["C", 0.5, 1.0, 0.4273], ["C", 0.6667, 0.3333, 0.4273], ["C", 0.8333, 0.6667, 0.4273], ["C", 0.8333, 0.1667, 0.4273], ["Si", 1.0, 0.5, 0.3852], ["Si", 0.1667, 0.8333, 0.3852], ["Si", 0.0, 0.0, 0.3852], ["Si", 0.1667, 0.3333, 0.3852], ["Si", 0.3333, 0.6667, 0.3852], ["Si", 0.3333, 0.1667, 0.3852], ["Si", 0.5, 0.5, 0.3852], ["Si", 0.6667, 0.8333, 0.3852], ["Si", 0.5, 1.0, 0.3852], ["Si", 0.6667, 0.3333, 0.3852], ["Si", 0.8333, 0.6667, 0.3852], ["Si", 0.8333, 0.1667, 0.3852], ["C", 0.1667, 0.6667, 0.3712], ["C", 0.3333, 0.0, 0.3712], ["C", 0.1667, 0.1667, 0.3712], ["C", 0.3333, 0.5, 0.3712], ["C", 0.5, 0.8333, 0.3712], ["C", 0.5, 0.3333, 0.3712], ["C", 0.6667, 0.6667, 0.3712], ["C", 0.8333, 0.0, 0.3712], ["C", 0.6667, 0.1667, 0.3712], ["C", 0.8333, 0.5, 0.3712], ["C", 0.0, 0.8333, 0.3712], ["C", 0.0, 0.3333, 0.3712], ["H", 0.1667, 0.6667, 0.3474], ["H", 0.3333, 0.0, 0.3474], ["H", 0.1667, 0.1667, 0.3474], ["H", 0.3333, 0.5, 0.3474], ["H", 0.5, 0.8333, 0.3474], ["H", 0.5, 0.3333, 0.3474], ["H", 0.6667, 0.6667, 0.3474], ["H", 0.8333, 0.0, 0.3474], ["H", 0.6667, 0.1667, 0.3474], ["H", 0.8333, 0.5, 0.3474], ["H", 0.0, 0.8333, 0.3474], ["H", 0.0, 0.3333, 0.3474], ["Si", 0.9934, 0.4999, 0.999], ["Si", 0.1651, 0.8365, 0.0006], ["Si", 0.0094, 0.0122, 0.999], ["Si", 0.1674, 0.3447, 0.9998], ["Si", 0.3362, 0.6725, 0.0009], ["Si", 0.3338, 0.1723, 0.0012], ["Si", 0.5036, 0.5024, 0.9968], ["Si", 0.6719, 0.8408, 0.0004], ["Si", 0.4994, 0.9989, 0.9995], ["Si", 0.6651, 0.3351, 0.0019], ["Si", 0.8382, 0.6764, 0.0006], ["Si", 0.8332, 0.1723, 0.0012], ["C", 0.1636, 0.6666, 0.013], ["C", 0.3343, 0.003, 0.0135], ["C", 0.1694, 0.1767, 0.0143], ["C", 0.3386, 0.5054, 0.0128], ["C", 0.5033, 0.8372, 0.0147], ["C", 0.5008, 0.3382, 0.0137], ["C", 0.6668, 0.6696, 0.0127], ["C", 0.8393, 0.0071, 0.0133], ["C", 0.6639, 0.1665, 0.0146], ["C", 0.8326, 0.505, 0.0142], ["C", 0.003, 0.8425, 0.0145], ["C", 0.9998, 0.3387, 0.0144], ["Si", 0.1654, 0.666, 0.0556], ["Si", 0.3337, 0.0004, 0.0559], ["Si", 0.1666, 0.1684, 0.0561], ["Si", 0.3349, 0.5008, 0.0555], ["Si", 0.5008, 0.8341, 0.0562], ["Si", 0.5001, 0.3347, 0.056], ["Si", 0.6659, 0.6665, 0.0555], ["Si", 0.8348, 0.0013, 0.0558], ["Si", 0.6657, 0.166, 0.0563], ["Si", 0.8337, 0.5011, 0.0561], ["Si", 0.0006, 0.8353, 0.0562], ["Si", 0.0001, 0.3345, 0.0561], ["C", 0.1667, 0.5, 0.0698], ["C", 0.3333, 0.8333, 0.0698], ["C", 0.1667, 1.0, 0.0698], ["C", 0.3333, 0.3333, 0.0698], ["C", 0.5, 0.6667, 0.0698], ["C", 0.5, 0.1667, 0.0698], ["C", 0.6667, 0.5, 0.0698], ["C", 0.8333, 0.8333, 0.0698], ["C", 0.6667, 1.0, 0.0698], ["C", 0.8333, 0.3333, 0.0698], ["C", 0.0, 0.6667, 0.0698], ["C", 0.0, 0.1667, 0.0698], ["Si", 0.1667, 0.5, 0.1119], ["Si", 0.3333, 0.8333, 0.1119], ["Si", 0.1667, 1.0, 0.1119], ["Si", 0.3333, 0.3333, 0.1119], ["Si", 0.5, 0.6667, 0.1119], ["Si", 0.5, 0.1667, 0.1119], ["Si", 0.6667, 0.5, 0.1119], ["Si", 0.8333, 0.8333, 0.1119], ["Si", 0.6667, 1.0, 0.1119], ["Si", 0.8333, 0.3333, 0.1119], ["Si", 0.0, 0.6667, 0.1119], ["Si", 0.0, 0.1667, 0.1119], ["C", 0.1667, 0.6667, 0.1259], ["C", 0.3333, 0.0, 0.1259], ["C", 0.1667, 0.1667, 0.1259], ["C", 0.3333, 0.5, 0.1259], ["C", 0.5, 0.8333, 0.1259], ["C", 0.5, 0.3333, 0.1259], ["C", 0.6667, 0.6667, 0.1259], ["C", 0.8333, 0.0, 0.1259], ["C", 0.6667, 0.1667, 0.1259], ["C", 0.8333, 0.5, 0.1259], ["C", 0.0, 0.8333, 0.1259], ["C", 0.0, 0.3333, 0.1259], ["Si", 0.1667, 0.6667, 0.1679], ["Si", 0.3333, 0.0, 0.1679], ["Si", 0.1667, 0.1667, 0.1679], ["Si", 0.3333, 0.5, 0.1679], ["Si", 0.5, 0.8333, 0.1679], ["Si", 0.5, 0.3333, 0.1679], ["Si", 0.6667, 0.6667, 0.1679], ["Si", 0.8333, 0.0, 0.1679], ["Si", 0.6667, 0.1667, 0.1679], ["Si", 0.8333, 0.5, 0.1679], ["Si", 0.0, 0.8333, 0.1679], ["Si", 0.0, 0.3333, 0.1679], ["C", 1.0, 0.5, 0.1817], ["C", 0.1667, 0.8333, 0.1817], ["C", 0.0, 0.0, 0.1817], ["C", 0.1667, 0.3333, 0.1817], ["C", 0.3333, 0.6667, 0.1817], ["C", 0.3333, 0.1667, 0.1817], ["C", 0.5, 0.5, 0.1817], ["C", 0.6667, 0.8333, 0.1817], ["C", 0.5, 1.0, 0.1817], ["C", 0.6667, 0.3333, 0.1817], ["C", 0.8333, 0.6667, 0.1817], ["C", 0.8333, 0.1667, 0.1817], ["Si", 1.0, 0.5, 0.2238], ["Si", 0.1667, 0.8333, 0.2238], ["Si", 0.0, 0.0, 0.2238], ["Si", 0.1667, 0.3333, 0.2238], ["Si", 0.3333, 0.6667, 0.2238], ["Si", 0.3333, 0.1667, 0.2238], ["Si", 0.5, 0.5, 0.2238], ["Si", 0.6667, 0.8333, 0.2238], ["Si", 0.5, 1.0, 0.2238], ["Si", 0.6667, 0.3333, 0.2238], ["Si", 0.8333, 0.6667, 0.2238], ["Si", 0.8333, 0.1667, 0.2238], ["C", 0.1667, 0.6667, 0.2378], ["C", 0.3333, 0.0, 0.2378], ["C", 0.1667, 0.1667, 0.2378], ["C", 0.3333, 0.5, 0.2378], ["C", 0.5, 0.8333, 0.2378], ["C", 0.5, 0.3333, 0.2378], ["C", 0.6667, 0.6667, 0.2378], ["C", 0.8333, 0.0, 0.2378], ["C", 0.6667, 0.1667, 0.2378], ["C", 0.8333, 0.5, 0.2378], ["C", 0.0, 0.8333, 0.2378], ["C", 0.0, 0.3333, 0.2378], ["H", 0.1667, 0.6667, 0.2616], ["H", 0.3333, 0.0, 0.2616], ["H", 0.1667, 0.1667, 0.2616], ["H", 0.3333, 0.5, 0.2616], ["H", 0.5, 0.8333, 0.2616], ["H", 0.5, 0.3333, 0.2616], ["H", 0.6667, 0.6667, 0.2616], ["H", 0.8333, 0.0, 0.2616], ["H", 0.6667, 0.1667, 0.2616], ["H", 0.8333, 0.5, 0.2616], ["H", 0.0, 0.8333, 0.2616], ["H", 0.0, 0.3333, 0.2616], ["Si", 0.5307, 0.7586, 0.7735], ["Si", 0.1629, 0.8466, 0.9289], ["O", 0.5538, 0.9268, 0.7705], ["N", 0.2707, 0.8935, 0.7573], ["Al", 0.7614, 0.4991, 0.8406], ["Si", 0.8509, 0.1921, 0.9023], ["O", 0.3341, 0.454, 0.8147], ["O", 0.491, 0.974, 0.9628], ["O", 0.7016, 0.8739, 0.646], ["O", 0.4614, 0.522, 0.6454], ["Si", 0.1659, 0.3738, 0.9279], ["N", 0.2529, 0.355, 0.7549], ["O", 0.8566, 0.7012, 0.9653], ["O", 0.5533, 0.1705, 0.7766], ["O", 0.5876, 0.9172, 0.6981], ["O", 0.2658, 0.5277, 0.9121], ["O", 0.754, 0.1837, 0.7184], ["O", 0.7863, 0.798, 0.9172], ["O", 0.9555, 0.4727, 0.9623], ["Si", 0.3106, 0.8354, 0.6591], ["O", 0.2825, 0.8513, 0.694], ["O", 0.8787, 0.6899, 0.8518], ["O", 0.0118, 0.3159, 0.696], ["O", 0.7075, 0.4873, 0.7593], ["Si", 0.5538, 0.4682, 0.9255], ["O", 0.7561, 0.7313, 0.695], ["O", 0.9852, 0.9993, 0.6453], ["Si", 0.4596, 0.0017, 0.7657], ["Si", 0.5754, 0.2555, 0.8888], ["Si", 0.3503, 0.9972, 0.8529], ["Si", 0.5008, 0.4941, 0.8087], ["O", 0.8527, 0.1703, 0.8671], ["O", 0.4841, 0.3452, 0.7954], ["Si", 0.4238, 0.6404, 0.8972], ["O", 0.0065, 0.3146, 0.9142], ["Al", 0.0352, 0.809, 0.8733], ["O", 0.2084, 0.2506, 0.9208], ["Si", 0.9013, 0.1746, 0.7167], ["O", 0.671, 0.3276, 0.9656], ["N", 0.0033, 0.7434, 0.9116], ["O", 0.8687, 0.5589, 0.7011], ["N", 0.1148, 0.1667, 0.8022], ["O", 0.5071, 0.548, 0.9006], ["Si", 0.8081, 0.3243, 0.9507], ["Si", 0.8513, 0.0131, 0.6595], ["O", 0.025, 0.9489, 0.846], ["N", 0.4757, 0.0958, 0.8769], ["O", 0.4665, 0.2881, 0.7368], ["O", 0.1644, 0.371, 0.9641], ["Al", 0.948, 0.1607, 0.7878], ["O", 0.2085, 0.8638, 0.8677], ["O", 0.0589, 0.37, 0.7964], ["O", 0.1725, 0.8356, 0.6437], ["O", 0.9539, 0.7204, 0.7564], ["O", 0.3902, 0.206, 0.6467], ["Si", 0.2887, 0.9556, 0.7213], ["Al", 0.7553, 0.6912, 0.7685], ["O", 0.4787, 0.619, 0.7029], ["Si", 0.698, 0.8732, 0.9288], ["O", 0.5981, 0.9591, 0.853], ["O", 0.9406, 0.1502, 0.7493], ["O", 0.9959, 0.4683, 0.6456], ["Si", 0.4582, 0.4848, 0.6806], ["Si", 0.9885, 0.4816, 0.7915], ["O", 0.6819, 0.334, 0.6417], ["O", 0.9399, 0.4453, 0.757], ["O", 0.8252, 0.7933, 0.8009], ["Si", 0.8565, 0.8177, 0.8351], ["O", 0.0409, 0.0394, 0.9625], ["Si", 0.549, 0.2834, 0.6646], ["O", 0.6987, 0.3803, 0.8693], ["Si", 0.0049, 0.3307, 0.6599], ["Al", 0.8728, 0.5403, 0.7388], ["O", 0.8619, 0.4593, 0.8144], ["Si", 0.2099, 0.3445, 0.7914], ["Si", 0.7674, 0.5979, 0.6811], ["O", 0.5098, 0.4938, 0.9597], ["O", 0.8699, 0.0315, 0.6957], ["Si", 0.1111, 0.7913, 0.7764], ["O", 0.1555, 0.835, 0.9649], ["O", 0.3271, 0.1792, 0.9653], ["O", 0.7891, 0.037, 0.9173], ["O", 0.8268, 0.6454, 0.6468], ["O", 0.4706, 0.0384, 0.7286], ["O", 0.3125, 0.3674, 0.6986], ["N", 0.5219, 0.7948, 0.9184], ["Si", 0.4157, 0.8257, 0.9422], ["O", 0.3856, 0.6672, 0.7536], ["O", 0.4597, 0.9677, 0.6444], ["Si", 0.7645, 0.0286, 0.8456], ["O", 0.7562, 0.2687, 0.9157], ["O", 0.8081, 0.0778, 0.8119], ["O", 0.1513, 0.3421, 0.645], ["O", 0.1112, 0.6546, 0.7926], ["O", 0.6879, 0.8594, 0.9647], ["O", 0.7737, 0.882, 0.8535], ["Si", 0.1471, 0.0453, 0.8188], ["Si", 0.5573, 0.3225, 0.7664], ["N", 0.5921, 0.4429, 0.682], ["O", 0.8261, 0.1931, 0.9653], ["O", 0.2918, 0.8167, 0.9207], ["O", 0.6825, 0.7991, 0.749], ["O", 0.3435, 0.6884, 0.9651], ["O", 0.3027, 0.0997, 0.8334], ["O", 0.5628, 0.6055, 0.78], ["O", 0.2027, 0.0104, 0.9201], ["O", 0.1074, 0.9066, 0.798], ["O", 0.5542, 0.1596, 0.6832], ["Al", 0.2903, 0.2417, 0.7282], ["O", 0.3747, 0.8949, 0.8272], ["Si", 0.4644, 0.8163, 0.8386], ["Si", 0.1927, 0.1219, 0.9422], ["Si", 0.849, 0.697, 0.9295], ["O", 0.6248, 0.5446, 0.8329], ["O", 0.4025, 0.6875, 0.864], ["O", 0.5078, 0.753, 0.8103], ["Si", 0.6006, 0.0702, 0.7045], ["Al", 0.6459, 0.7947, 0.7095], ["O", 0.2244, 0.0605, 0.7159], ["Al", 0.3448, 0.5169, 0.7325], ["N", 0.8588, 0.1699, 0.6466], ["O", 0.5001, 0.3048, 0.9144], ["O", 0.3167, 0.6921, 0.647], ["O", 0.7267, 0.5337, 0.9225]]}, "structure_after_r2scan": {"lattice_angstrom": [[9.228, 5.328, 0.0], [-9.228, 5.328, 0.0], [0.0, 0.0, 44.998]], "sites_fractional": [["Si", 0.9992, 0.4944, 0.6092], ["Si", 0.1636, 0.8324, 0.6075], ["Si", 0.0007, 0.9987, 0.6089], ["Si", 0.1648, 0.3332, 0.6089], ["Si", 0.3295, 0.6669, 0.6098], ["Si", 0.3444, 0.1725, 0.6106], ["Si", 0.494, 0.5033, 0.6097], ["Si", 0.6719, 0.838, 0.6095], ["Si", 0.4937, 0.9929, 0.6087], ["Si", 0.6705, 0.3332, 0.6064], ["Si", 0.8307, 0.66, 0.6108], ["Si", 0.8346, 0.1653, 0.6081], ["C", 0.1638, 0.6645, 0.595], ["C", 0.3325, 0.0016, 0.5948], ["C", 0.1717, 0.1673, 0.5972], ["C", 0.3292, 0.5006, 0.5952], ["C", 0.5007, 0.8301, 0.5956], ["C", 0.5033, 0.3394, 0.5951], ["C", 0.6662, 0.6667, 0.597], ["C", 0.8357, 0.0004, 0.5939], ["C", 0.6637, 0.1608, 0.5952], ["C", 0.8366, 0.5, 0.5947], ["C", 0.996, 0.8299, 0.5959], ["C", 0.9993, 0.3312, 0.5938], ["Si", 0.1658, 0.6655, 0.5531], ["Si", 0.3333, 0.001, 0.5531], ["Si", 0.1679, 0.1667, 0.5538], ["Si", 0.3323, 0.5005, 0.5532], ["Si", 0.5002, 0.8324, 0.5534], ["Si", 0.5001, 0.3348, 0.5531], ["Si", 0.6666, 0.6666, 0.5539], ["Si", 0.8336, 0.0001, 0.5527], ["Si", 0.6659, 0.1647, 0.553], ["Si", 0.8347, 0.5007, 0.553], ["Si", 0.9987, 0.8323, 0.5534], ["Si", 0.9998, 0.3331, 0.5526], ["C", 0.1667, 0.5, 0.5392], ["C", 0.3333, 0.8333, 0.5392], ["C", 0.1667, 1.0, 0.5392], ["C", 0.3333, 0.3333, 0.5392], ["C", 0.5, 0.6667, 0.5392], ["C", 0.5, 0.1667, 0.5392], ["C", 0.6667, 0.5, 0.5392], ["C", 0.8333, 0.8333, 0.5392], ["C", 0.6667, 1.0, 0.5392], ["C", 0.8333, 0.3333, 0.5392], ["C", 0.0, 0.6667, 0.5392], ["C", 0.0, 0.1667, 0.5392], ["Si", 0.1667, 0.5, 0.4971], ["Si", 0.3333, 0.8333, 0.4971], ["Si", 0.1667, 1.0, 0.4971], ["Si", 0.3333, 0.3333, 0.4971], ["Si", 0.5, 0.6667, 0.4971], ["Si", 0.5, 0.1667, 0.4971], ["Si", 0.6667, 0.5, 0.4971], ["Si", 0.8333, 0.8333, 0.4971], ["Si", 0.6667, 1.0, 0.4971], ["Si", 0.8333, 0.3333, 0.4971], ["Si", 0.0, 0.6667, 0.4971], ["Si", 0.0, 0.1667, 0.4971], ["C", 0.1667, 0.6667, 0.4831], ["C", 0.3333, 0.0, 0.4831], ["C", 0.1667, 0.1667, 0.4831], ["C", 0.3333, 0.5, 0.4831], ["C", 0.5, 0.8333, 0.4831], ["C", 0.5, 0.3333, 0.4831], ["C", 0.6667, 0.6667, 0.4831], ["C", 0.8333, 0.0, 0.4831], ["C", 0.6667, 0.1667, 0.4831], ["C", 0.8333, 0.5, 0.4831], ["C", 0.0, 0.8333, 0.4831], ["C", 0.0, 0.3333, 0.4831], ["Si", 0.1667, 0.6667, 0.4411], ["Si", 0.3333, 0.0, 0.4411], ["Si", 0.1667, 0.1667, 0.4411], ["Si", 0.3333, 0.5, 0.4411], ["Si", 0.5, 0.8333, 0.4411], ["Si", 0.5, 0.3333, 0.4411], ["Si", 0.6667, 0.6667, 0.4411], ["Si", 0.8333, 0.0, 0.4411], ["Si", 0.6667, 0.1667, 0.4411], ["Si", 0.8333, 0.5, 0.4411], ["Si", 0.0, 0.8333, 0.4411], ["Si", 0.0, 0.3333, 0.4411], ["C", 1.0, 0.5, 0.4273], ["C", 0.1667, 0.8333, 0.4273], ["C", 0.0, 0.0, 0.4273], ["C", 0.1667, 0.3333, 0.4273], ["C", 0.3333, 0.6667, 0.4273], ["C", 0.3333, 0.1667, 0.4273], ["C", 0.5, 0.5, 0.4273], ["C", 0.6667, 0.8333, 0.4273], ["C", 0.5, 1.0, 0.4273], ["C", 0.6667, 0.3333, 0.4273], ["C", 0.8333, 0.6667, 0.4273], ["C", 0.8333, 0.1667, 0.4273], ["Si", 1.0, 0.5, 0.3852], ["Si", 0.1667, 0.8333, 0.3852], ["Si", 0.0, 0.0, 0.3852], ["Si", 0.1667, 0.3333, 0.3852], ["Si", 0.3333, 0.6667, 0.3852], ["Si", 0.3333, 0.1667, 0.3852], ["Si", 0.5, 0.5, 0.3852], ["Si", 0.6667, 0.8333, 0.3852], ["Si", 0.5, 1.0, 0.3852], ["Si", 0.6667, 0.3333, 0.3852], ["Si", 0.8333, 0.6667, 0.3852], ["Si", 0.8333, 0.1667, 0.3852], ["C", 0.1667, 0.6667, 0.3712], ["C", 0.3333, 0.0, 0.3712], ["C", 0.1667, 0.1667, 0.3712], ["C", 0.3333, 0.5, 0.3712], ["C", 0.5, 0.8333, 0.3712], ["C", 0.5, 0.3333, 0.3712], ["C", 0.6667, 0.6667, 0.3712], ["C", 0.8333, 0.0, 0.3712], ["C", 0.6667, 0.1667, 0.3712], ["C", 0.8333, 0.5, 0.3712], ["C", 0.0, 0.8333, 0.3712], ["C", 0.0, 0.3333, 0.3712], ["H", 0.1667, 0.6667, 0.3474], ["H", 0.3333, 0.0, 0.3474], ["H", 0.1667, 0.1667, 0.3474], ["H", 0.3333, 0.5, 0.3474], ["H", 0.5, 0.8333, 0.3474], ["H", 0.5, 0.3333, 0.3474], ["H", 0.6667, 0.6667, 0.3474], ["H", 0.8333, 0.0, 0.3474], ["H", 0.6667, 0.1667, 0.3474], ["H", 0.8333, 0.5, 0.3474], ["H", 0.0, 0.8333, 0.3474], ["H", 0.0, 0.3333, 0.3474], ["Si", 0.9918, 0.4955, 0.9988], ["Si", 0.1638, 0.8327, 0.0005], ["Si", 0.0076, 0.0079, 0.9991], ["Si", 0.1657, 0.3401, 0.9999], ["Si", 0.3347, 0.6685, 0.0009], ["Si", 0.3322, 0.1681, 0.0011], ["Si", 0.5023, 0.4979, 0.9969], ["Si", 0.6702, 0.8363, 0.0005], ["Si", 0.4982, 0.9949, 0.9994], ["Si", 0.6639, 0.3311, 0.0017], ["Si", 0.8366, 0.6721, 0.0005], ["Si", 0.8318, 0.1681, 0.0014], ["C", 0.1625, 0.6634, 0.0129], ["C", 0.3332, 0.9996, 0.0134], ["C", 0.1682, 0.1733, 0.0143], ["C", 0.3371, 0.5017, 0.0126], ["C", 0.5021, 0.8335, 0.0147], ["C", 0.4995, 0.334, 0.0136], ["C", 0.6657, 0.666, 0.0127], ["C", 0.8376, 0.0032, 0.0133], ["C", 0.6626, 0.1631, 0.0146], ["C", 0.8313, 0.5017, 0.0141], ["C", 0.0016, 0.8384, 0.0144], ["C", 0.9987, 0.335, 0.0144], ["Si", 0.165, 0.6652, 0.0555], ["Si", 0.3336, 0.9999, 0.0557], ["Si", 0.1664, 0.1679, 0.0559], ["Si", 0.3348, 0.5002, 0.0553], ["Si", 0.5006, 0.8336, 0.0561], ["Si", 0.4999, 0.334, 0.0558], ["Si", 0.6656, 0.6658, 0.0553], ["Si", 0.8347, 0.0008, 0.0557], ["Si", 0.6652, 0.1652, 0.0562], ["Si", 0.8334, 0.5006, 0.0559], ["Si", 0.0003, 0.8348, 0.056], ["Si", 1.0, 0.3339, 0.056], ["C", 0.1667, 0.5, 0.0698], ["C", 0.3333, 0.8333, 0.0698], ["C", 0.1667, 1.0, 0.0698], ["C", 0.3333, 0.3333, 0.0698], ["C", 0.5, 0.6667, 0.0698], ["C", 0.5, 0.1667, 0.0698], ["C", 0.6667, 0.5, 0.0698], ["C", 0.8333, 0.8333, 0.0698], ["C", 0.6667, 1.0, 0.0698], ["C", 0.8333, 0.3333, 0.0698], ["C", 0.0, 0.6667, 0.0698], ["C", 0.0, 0.1667, 0.0698], ["Si", 0.1667, 0.5, 0.1119], ["Si", 0.3333, 0.8333, 0.1119], ["Si", 0.1667, 1.0, 0.1119], ["Si", 0.3333, 0.3333, 0.1119], ["Si", 0.5, 0.6667, 0.1119], ["Si", 0.5, 0.1667, 0.1119], ["Si", 0.6667, 0.5, 0.1119], ["Si", 0.8333, 0.8333, 0.1119], ["Si", 0.6667, 1.0, 0.1119], ["Si", 0.8333, 0.3333, 0.1119], ["Si", 0.0, 0.6667, 0.1119], ["Si", 0.0, 0.1667, 0.1119], ["C", 0.1667, 0.6667, 0.1259], ["C", 0.3333, 0.0, 0.1259], ["C", 0.1667, 0.1667, 0.1259], ["C", 0.3333, 0.5, 0.1259], ["C", 0.5, 0.8333, 0.1259], ["C", 0.5, 0.3333, 0.1259], ["C", 0.6667, 0.6667, 0.1259], ["C", 0.8333, 0.0, 0.1259], ["C", 0.6667, 0.1667, 0.1259], ["C", 0.8333, 0.5, 0.1259], ["C", 0.0, 0.8333, 0.1259], ["C", 0.0, 0.3333, 0.1259], ["Si", 0.1667, 0.6667, 0.1679], ["Si", 0.3333, 0.0, 0.1679], ["Si", 0.1667, 0.1667, 0.1679], ["Si", 0.3333, 0.5, 0.1679], ["Si", 0.5, 0.8333, 0.1679], ["Si", 0.5, 0.3333, 0.1679], ["Si", 0.6667, 0.6667, 0.1679], ["Si", 0.8333, 0.0, 0.1679], ["Si", 0.6667, 0.1667, 0.1679], ["Si", 0.8333, 0.5, 0.1679], ["Si", 0.0, 0.8333, 0.1679], ["Si", 0.0, 0.3333, 0.1679], ["C", 1.0, 0.5, 0.1817], ["C", 0.1667, 0.8333, 0.1817], ["C", 0.0, 0.0, 0.1817], ["C", 0.1667, 0.3333, 0.1817], ["C", 0.3333, 0.6667, 0.1817], ["C", 0.3333, 0.1667, 0.1817], ["C", 0.5, 0.5, 0.1817], ["C", 0.6667, 0.8333, 0.1817], ["C", 0.5, 1.0, 0.1817], ["C", 0.6667, 0.3333, 0.1817], ["C", 0.8333, 0.6667, 0.1817], ["C", 0.8333, 0.1667, 0.1817], ["Si", 1.0, 0.5, 0.2238], ["Si", 0.1667, 0.8333, 0.2238], ["Si", 0.0, 0.0, 0.2238], ["Si", 0.1667, 0.3333, 0.2238], ["Si", 0.3333, 0.6667, 0.2238], ["Si", 0.3333, 0.1667, 0.2238], ["Si", 0.5, 0.5, 0.2238], ["Si", 0.6667, 0.8333, 0.2238], ["Si", 0.5, 1.0, 0.2238], ["Si", 0.6667, 0.3333, 0.2238], ["Si", 0.8333, 0.6667, 0.2238], ["Si", 0.8333, 0.1667, 0.2238], ["C", 0.1667, 0.6667, 0.2378], ["C", 0.3333, 0.0, 0.2378], ["C", 0.1667, 0.1667, 0.2378], ["C", 0.3333, 0.5, 0.2378], ["C", 0.5, 0.8333, 0.2378], ["C", 0.5, 0.3333, 0.2378], ["C", 0.6667, 0.6667, 0.2378], ["C", 0.8333, 0.0, 0.2378], ["C", 0.6667, 0.1667, 0.2378], ["C", 0.8333, 0.5, 0.2378], ["C", 0.0, 0.8333, 0.2378], ["C", 0.0, 0.3333, 0.2378], ["H", 0.1667, 0.6667, 0.2616], ["H", 0.3333, 0.0, 0.2616], ["H", 0.1667, 0.1667, 0.2616], ["H", 0.3333, 0.5, 0.2616], ["H", 0.5, 0.8333, 0.2616], ["H", 0.5, 0.3333, 0.2616], ["H", 0.6667, 0.6667, 0.2616], ["H", 0.8333, 0.0, 0.2616], ["H", 0.6667, 0.1667, 0.2616], ["H", 0.8333, 0.5, 0.2616], ["H", 0.0, 0.8333, 0.2616], ["H", 0.0, 0.3333, 0.2616], ["Si", 0.5249, 0.7364, 0.7735], ["Si", 0.1608, 0.839, 0.9289], ["O", 0.5494, 0.9052, 0.7701], ["N", 0.2684, 0.8753, 0.7569], ["Al", 0.7608, 0.4802, 0.84], ["Si", 0.8464, 0.1792, 0.9023], ["O", 0.3311, 0.4313, 0.8143], ["O", 0.4903, 0.968, 0.9628], ["O", 0.7015, 0.87, 0.6458], ["O", 0.4612, 0.5142, 0.6453], ["Si", 0.1611, 0.3641, 0.928], ["N", 0.2514, 0.3356, 0.7544], ["O", 0.8541, 0.6934, 0.9651], ["O", 0.5526, 0.1505, 0.7762], ["O", 0.5891, 0.9066, 0.6979], ["O", 0.2611, 0.5186, 0.9124], ["O", 0.7518, 0.173, 0.7186], ["O", 0.7828, 0.7869, 0.9171], ["O", 0.9518, 0.465, 0.9621], ["Si", 0.3089, 0.8268, 0.6587], ["O", 0.2805, 0.8357, 0.6938], ["O", 0.8782, 0.6707, 0.8513], ["O", 0.0099, 0.3103, 0.6962], ["O", 0.7054, 0.468, 0.759], ["Si", 0.5513, 0.4563, 0.9256], ["O", 0.7545, 0.7216, 0.6951], ["O", 0.9844, 0.9944, 0.6452], ["Si", 0.4571, 0.9818, 0.7653], ["Si", 0.5752, 0.2421, 0.889], ["Si", 0.3512, 0.9834, 0.8531], ["Si", 0.4976, 0.4716, 0.8083], ["O", 0.8491, 0.1518, 0.8672], ["O", 0.4814, 0.3235, 0.7948], ["Si", 0.4197, 0.6283, 0.8977], ["O", 0.0015, 0.3036, 0.9141], ["Al", 0.0342, 0.7906, 0.8729], ["O", 0.2047, 0.2421, 0.9207], ["Si", 0.901, 0.1669, 0.7168], ["O", 0.6689, 0.3208, 0.9654], ["N", 0.0013, 0.7324, 0.9117], ["O", 0.8672, 0.548, 0.7008], ["N", 0.1116, 0.1459, 0.8017], ["O", 0.5017, 0.5346, 0.9009], ["Si", 0.8049, 0.3161, 0.9505], ["Si", 0.8508, 0.0084, 0.6594], ["O", 0.0234, 0.9295, 0.8457], ["N", 0.4784, 0.0817, 0.877], ["O", 0.4653, 0.2683, 0.7362], ["O", 0.1605, 0.3636, 0.964], ["Al", 0.9445, 0.1408, 0.7878], ["O", 0.2089, 0.8502, 0.868], ["O", 0.0562, 0.3494, 0.796], ["O", 0.172, 0.8305, 0.6437], ["O", 0.9521, 0.7012, 0.7564], ["O", 0.3905, 0.1992, 0.6467], ["Si", 0.2865, 0.939, 0.7211], ["Al", 0.7514, 0.6718, 0.7684], ["O", 0.4751, 0.6072, 0.7026], ["Si", 0.6945, 0.8618, 0.929], ["O", 0.5958, 0.9376, 0.8534], ["O", 0.9369, 0.1372, 0.7492], ["O", 0.9951, 0.4641, 0.6458], ["Si", 0.4572, 0.4745, 0.6803], ["Si", 0.9873, 0.4616, 0.7909], ["O", 0.681, 0.3273, 0.642], ["O", 0.9384, 0.4274, 0.7564], ["O", 0.8233, 0.7734, 0.8006], ["Si", 0.8549, 0.7984, 0.8348], ["O", 0.0385, 0.0332, 0.9626], ["Si", 0.5484, 0.2747, 0.6648], ["O", 0.6992, 0.3666, 0.8695], ["Si", 0.0037, 0.3263, 0.66], ["Al", 0.8708, 0.5225, 0.7384], ["O", 0.8614, 0.4393, 0.8141], ["Si", 0.2074, 0.3232, 0.7908], ["Si", 0.767, 0.5892, 0.681], ["O", 0.5086, 0.4848, 0.9597], ["O", 0.8715, 0.026, 0.6954], ["Si", 0.1092, 0.7718, 0.7762], ["O", 0.1537, 0.8291, 0.9648], ["O", 0.324, 0.1731, 0.9651], ["O", 0.7863, 0.0263, 0.9179], ["O", 0.8255, 0.6393, 0.6468], ["O", 0.4686, 0.0209, 0.7283], ["O", 0.3131, 0.3548, 0.6986], ["N", 0.5184, 0.784, 0.9185], ["Si", 0.4145, 0.8193, 0.9422], ["O", 0.3792, 0.6449, 0.7538], ["O", 0.4576, 0.9608, 0.6444], ["Si", 0.762, 0.0088, 0.8458], ["O", 0.7502, 0.2547, 0.9157], ["O", 0.8054, 0.0571, 0.8121], ["O", 0.151, 0.3394, 0.6453], ["O", 0.1103, 0.6348, 0.7921], ["O", 0.685, 0.8506, 0.9648], ["O", 0.7731, 0.8628, 0.8535], ["Si", 0.1457, 0.0262, 0.8186], ["Si", 0.5556, 0.3019, 0.7658], ["N", 0.5917, 0.4343, 0.6822], ["O", 0.8233, 0.1865, 0.9654], ["O", 0.2906, 0.8105, 0.9208], ["O", 0.6773, 0.7794, 0.7491], ["O", 0.3415, 0.6828, 0.9651], ["O", 0.3013, 0.0837, 0.8335], ["O", 0.5595, 0.5852, 0.7799], ["O", 0.1988, 0.002, 0.92], ["O", 0.107, 0.8863, 0.7983], ["O", 0.5531, 0.1499, 0.6833], ["Al", 0.2897, 0.2249, 0.7278], ["O", 0.3741, 0.8798, 0.8274], ["Si", 0.4609, 0.7981, 0.8385], ["Si", 0.1892, 0.1134, 0.9422], ["Si", 0.8464, 0.6867, 0.9293], ["O", 0.6228, 0.5229, 0.8323], ["O", 0.3967, 0.6702, 0.8641], ["O", 0.5023, 0.7324, 0.8103], ["Si", 0.5998, 0.0589, 0.7041], ["Al", 0.6423, 0.781, 0.7098], ["O", 0.2227, 0.0439, 0.7155], ["Al", 0.3402, 0.4974, 0.732], ["N", 0.8593, 0.1657, 0.6466], ["O", 0.4991, 0.2931, 0.9142], ["O", 0.3158, 0.6849, 0.6466], ["O", 0.7244, 0.5231, 0.9224]]}, "definitions": "The barrier for holes is the channel's valence edge less the insulator's, and that for electrons is the insulator's conduction edge less the channel's. By our own rule, the glass's valence edge passes over one filled level for every 20 anions, which in oxides usually puts it 0.2 to 0.7 eV under the highest, and with nitrogen can put it further. Its conduction edge passes over up to as many empty levels that are spread over fewer than ten atoms.", "run_times": ["r²SCAN and HSE06 on the channel's crystal (8 atoms): 8 s on 16 vCPUs (Intel Xeon).", "melt, quench and vibrations of the glass with PET-MAD, 6 runs (118 atoms): 1,769 to 3,896 s each on 4 vCPUs (AMD EPYC).", "r²SCAN relaxation of the glass in the DFT code, 6 runs (118 atoms): 90 to 330 s each on 16 vCPUs (AMD EPYC, Intel Xeon).", "levels of the glass in the DFT code, once with HSE06 and twice with dielectric-dependent PBE0, 6 runs (118 atoms): 316 to 517 s each on 16 vCPUs (AMD EPYC, Intel Xeon).", "melt and quench of the insulator on the channel with PET-MAD, 10 runs (292 atoms): 755 to 5,074 s each on 16 vCPUs (AMD EPYC, Intel Xeon).", "r²SCAN relaxation of the stack in the DFT code, 10 runs (388 atoms): 154 to 394 s each on 16 vCPUs (AMD EPYC, Intel Xeon)."]}